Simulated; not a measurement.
{"formula": "CrPt6Al", "space_group": "P4/mmm", "property": "electric field gradients and quadrupole couplings", "method": {"name": "r²SCAN", "program": "dft", "known_error": "These runs use the DFT code's usual PAW data, as the ground state did."}, "notes": ["The gradients are for atoms at rest. Vzz is the tensor's principal value of largest size. A coupling is the size of eQVzz/h, for the isotope's tabulated quadrupole moment Q (Stone, IAEA, INDC(NDS)-0833, 2021). A site's number counts its element's sites in the structure's order.", "Spin–orbit coupling is left out, which can move the gradients at and beside Pt. In our tests it moved some heavy elements' by next to nothing, and Bi's in Bi₂Se₃ by over half.", "The gradients are those of the magnetic state, whose order, uneven filling of the orbitals or slight distortion can give a site a gradient or an asymmetry that the structure's symmetry forbids. Where it makes a site's atoms differ, the largest is given. An NQR line leaves out the hyperfine field of that order, which would split it.", "The remaining notes are on the crystal's structure and ground state.", "r²SCAN puts the magnetic metals Cr, Fe and Co too low in energy beside many of their compounds, so one that has been made can seem unstable, most of all where that element is among its competing phases.", "r²SCAN can give a metal moments that are too large, or that the real one lacks, and can choose the wrong order."], "caution": "Some of these results are doubtful; see the notes after them.", "values": {"sites": {"Cr": {"Vzz_1e21_V_per_m2": -0.59, "asymmetry": 0.0, "isotope": "53Cr", "quadrupole_coupling_size_MHz": 2.13, "highest_NQR_line_MHz": 1.07}, "Pt1": {"Vzz_1e21_V_per_m2": -5.1, "asymmetry": 0.0, "Vzz_axis": "along c"}, "Pt2": {"Vzz_1e21_V_per_m2": -8.44, "asymmetry": 0.0, "Vzz_axis": "along c"}, "Pt3": {"Vzz_1e21_V_per_m2": -6.16, "asymmetry": 0.28, "Vzz_axis": "at right angles to c"}, "Al": {"Vzz_1e21_V_per_m2": -0.19, "asymmetry": 0.0, "isotope": "27Al", "quadrupole_coupling_size_MHz": 0.679, "highest_NQR_line_MHz": 0.204}}}, "structure": {"cell": {"a": 3.897, "c": 7.786}, "sites": [["Cr", "1a", 0, 0, 0], ["Pt", "1c", 0.5, 0.5, 0], ["Pt", "1d", 0.5, 0.5, 0.5], ["Pt", "4i", 0, 0.5, 0.2518], ["Al", "1b", 0, 0, 0.5]], "relaxed_in": "r²SCAN", "starting_structure": "a calculated one, made by putting other elements into a structure from the Materials Project or the Crystallography Open Database and relaxing it with the learned potential PET-OMat"}, "ground_state": {"method": "r²SCAN", "program": "dft", "energy_above_hull_meV_per_atom": 17, "magnetic_order": "ferromagnetic"}, "notes_on_the_results": {"notes": ["By Löwdin's projections in the DFT code, Pt1's d orbitals hold 8.96 electrons, and dxy + dx²−y² − (dxz + dyz)/2 − dz² is +0.05, with z along the axis of Vzz; Pt2's d orbitals hold 8.97 electrons, and dxy + dx²−y² − (dxz + dyz)/2 − dz² is +0.06, with z along the axis of Vzz; Pt3's d orbitals hold 8.97 electrons, and dxy + dx²−y² − (dxz + dyz)/2 − dz² is +0.07, with z along the axis of Vzz. These counts move charge from anions to cations, so they compare only between sites with like neighbours, and to about 0.03 electron. A positive imbalance makes Vzz more positive, but uneven p orbitals, which aren't counted, often outweigh it.", "The gradient at Pt1, Pt2 and Pt3 is what is left of large parts that cancel.", "At Cr and Al, a coarser mesh of k-points may change the gradient by up to a quarter, or by 0.04 × 10²¹ V/m² where it is small.", "We haven't compared a gradient at Pt1, Pt2 and Pt3 with measurement, so the known error doesn't cover it."]}, "run_times": {"this_property": ["r²SCAN single point with electric field gradients (8 atoms, 3,388 k-points, spin-polarised): 79 s on 16 vCPUs (Intel Xeon).", "r²SCAN single point with electric field gradients on a coarser k-mesh as a check (8 atoms, 1,536 k-points, spin-polarised): 81 s on 4 vCPUs (Intel Xeon).", "r²SCAN single point (8 atoms, 1,024 k-points, spin-polarised): 33 s on 16 vCPUs (AMD EPYC).", "Together these used 35 vCPU-minutes."]}}